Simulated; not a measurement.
{"formula": "HfRu", "space_group": "Pm-3m", "property": "relaxed structure and ground state", "method": {"name": "revPBE", "program": "dft", "in_general": "The crystal is relaxed with density functional theory in a plane-wave PAW code, using revPBE, a GGA functional, with spin. DFT starts from a learned potential's guess (PET-MAD or PET-OMat) where that lies near the starting structure, and from the starting structure too where the guess goes far. A few collinear magnetic orders are tried wherever a moment survives, and the relaxation keeps the starting symmetry unless such an order lowers it. All this is at 0 K, for perfectly ordered crystals, without zero-point energy, spin–orbit coupling, a Hubbard U or long-range dispersion forces."}, "values": {"volume_Å3_per_atom": 17.37, "density_g_per_cm3": 13.36, "formation_energy_eV_per_atom": -0.766, "band_gap_eV": 0.0, "magnetic_order": "none"}, "structure": {"cell": {"a": 3.263}, "sites": [["Hf", "1a", 0, 0, 0], ["Ru", "1b", 0.5, 0.5, 0.5]], "relaxed_in": "revPBE", "starting_structure": "a measured one from the Crystallography Open Database", "before_relaxation": {"space_group": "Pm-3m", "cell": {"a": 3.233}, "sites": [["Hf", "1a", 0, 0, 0], ["Ru", "1b", 0.5, 0.5, 0.5]]}}, "measured": ["Measured at an unlisted temperature: a = 3.233 Å (Moscow university chemistry bulletin 27, 96, 1972; COD 1538250). The relaxed volume is 2.8% larger."], "notes_on_the_results": {"notes": ["Relaxed HfRu: space group Pm-3m, 2 atoms in the primitive cell, 17.37 Å³ per atom, 13.36 g/cm³", "Neighbours: Hf has 8 Ru at 2.83 Å and 6 Hf at 3.26 Å. Ru has 8 Hf at 2.83 Å and 6 Ru at 3.26 Å.", "Formation energy: −0.766 eV per atom, from hcp Hf (space group P6_3/mmc) and hcp Ru (space group P6_3/mmc).", "Magnetism: no moments. No lower state came from starting with parallel spins.", "Band gap (revPBE): none, so it is a metal. Its electrons could fill whole bands, but these overlap the next by at least 1.52 eV. The density of states at the Fermi level, averaged over about 0.1 eV, is 0.20 per eV per atom."]}, "run_times": {"this_calculation": ["revPBE single point, 4 runs (2 atoms): from 3 s (1,458 k-points, light settings) to 5 s (1,458 k-points, spin-polarised, light settings) on 4 vCPUs, summing to 16 s.", "revPBE relaxation, 2 runs (2 atoms, 5 steps): 6 s (2,916 k-points) and 8 s (6,912 k-points) on 4 vCPUs.", "revPBE single point with band energies (2 atoms, 1,372 k-points, bands at 204 k-points): 4 s on 4 vCPUs (Intel Xeon).", "Together these used 2.3 vCPU-minutes."]}}